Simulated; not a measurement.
{"formula": "YWB4", "space_group": "Pbam", "property": "lattice thermal conductivity", "of": {"temperature_K": 600}, "method": {"name": "the phonons' Boltzmann equation with three-phonon, four-phonon and isotope scattering, and wave-like tunnelling between branches, on forces from r²SCAN", "program": "The DFT code, phono3py 4.13 and FourPhonon 1.3, with our own scripts for the force constants", "known_error": "In our test of r²SCAN near 300 K on 44 crystals that are bonded in three dimensions, it lay typically 13% above single crystals' measured values and 50% above polycrystals', and one in ten was off by a factor of 2."}, "notes": ["The crystal is taken as perfectly ordered, and any mixing of its elements on one kind of site, as in a solid solution, would usually lower the conductivity, and greatly if their masses differ widely.", "The conductivity is a mean over directions, for the perfect lattice as it is at 0 K, whether or not that survives to this temperature.", "The force constants were fitted to the forces in 58 randomly displaced supercells, with Born charges found by perturbation theory with r²SCAN.", "The strongest bonds set the cubic forces' share, which says little of a loosely held atom.", "The carriers' medians are weighted by the heat that each mode carries, and that of the free path needn't be the product of the other two. These medians follow whichever modes still carry the heat, so more scattering can raise them.", "Branches are counted from the lowest at each wavevector.", "The phonons' mesh has 273 wavevectors, and a listed mode's share of the heat is that of all its equivalent wavevectors together. The modes nearest Γ also stand for the longer waves that the mesh misses, so their shares, and those of the lowest frequencies, depend on the mesh.", "Tunnelling between branches is in the conductivity, and is left out of the shares of the heat and of the medians.", "The grains' walls are taken to scatter every phonon. The values by axis within one grain have the bulk crystal's tunnelling.", "Wavevectors q are in the reciprocal axes of the conventional cell.", "The values leave out spin–orbit coupling.", "The remaining notes are on the crystal's structure and ground state.", "In an intermetallic compound, boride, carbide or silicide of a transition metal, the gap in r²SCAN can be too wide as well as too narrow."], "structure": {"cell": {"a": 6.03, "b": 11.653, "c": 3.62}, "sites": [["Y", "4g", 0.1272, 0.1494, 0], ["W", "4g", 0.1297, 0.4161, 0], ["B", "4h", 0.024, 0.693, 0.5], ["B", "4h", 0.1136, 0.5472, 0.5], ["B", "4h", 0.1341, 0.9681, 0.5], ["B", "4h", 0.214, 0.8139, 0.5]], "relaxed_in": "r²SCAN", "starting_structure": "a calculated one from the Materials Project"}, "values": {"conductivity_W_per_m_K": 16, "conductivity_by_axis_W_per_m_K": {"a": 14, "b": 13, "c": 21}, "isotopically_pure_conductivity_W_per_m_K": 17, "conductivity_in_100_nm_grains_W_per_m_K": 8.4, "conductivity_by_axis_within_one_100_nm_grain_W_per_m_K": {"a": 8.4, "b": 7.2, "c": 9.7}, "frequency_below_which_heat_is_carried_in_100_nm_grains_cm-1": {"50%": 116, "90%": 421}, "percent_of_heat_by_the_lowest_three_branches_in_100_nm_grains": 55, "lattice_thermal_diffusivity_mm2_per_s": 4.6, "isochoric_heat_capacity_MJ_per_m3_K": 3.45, "heat_carriers": {"median_free_path_nm": 82, "median_speed_km_per_s": 4.3, "median_lifetime_ps": 19, "percent_of_heat_capacity_that_carries_half_the_heat": 0.64}, "frequency_below_which_heat_is_carried_cm-1": {"50%": 94, "90%": 170}, "percent_of_heat_by_frequency_cm-1": {"0 to 100": 55, "100 to 150": 32, "150 to 200": 6, "200 to 250": 1, "250 to 300": 0, "300 to 350": 0, "350 to 400": 1, "400 to 450": 2, "over 450": 4}, "percent_of_heat_by_branch": {"1": 22, "2": 18, "3": 29, "4": 5, "5": 10, "6": 4, "7 to 72": 12}, "modes_that_carry_the_most_heat": [{"branch": 3, "at": "q = (0, 0, 1/13)", "equivalent_wavevectors": 2, "frequency_cm-1": 51, "speed_km_per_s": 7.1, "lifetime_ps": 160, "percent_of_heat": 9.2}, {"branch": 1, "at": "q = (1/7, 0, 1/13)", "equivalent_wavevectors": 4, "frequency_cm-1": 50, "speed_km_per_s": 4.5, "lifetime_ps": 57, "percent_of_heat": 2.6}, {"branch": 3, "at": "q = (0, 0, 2/13)", "equivalent_wavevectors": 2, "frequency_cm-1": 100, "speed_km_per_s": 6.4, "lifetime_ps": 63, "percent_of_heat": 2.5}, {"branch": 1, "at": "q = (0, 1/3, 1/13)", "equivalent_wavevectors": 4, "frequency_cm-1": 56, "speed_km_per_s": 4.4, "lifetime_ps": 45, "percent_of_heat": 2.3}, {"branch": 3, "at": "q = (0, 1/3, 1/13)", "equivalent_wavevectors": 4, "frequency_cm-1": 87, "speed_km_per_s": 6.2, "lifetime_ps": 22, "percent_of_heat": 2.3}, {"branch": 3, "at": "q = (1/7, 0, 1/13)", "equivalent_wavevectors": 4, "frequency_cm-1": 78, "speed_km_per_s": 6.7, "lifetime_ps": 21, "percent_of_heat": 2.1}, {"branch": 3, "at": "q = (0, 1/3, 0)", "equivalent_wavevectors": 2, "frequency_cm-1": 71, "speed_km_per_s": 6.8, "lifetime_ps": 26, "percent_of_heat": 2.1}, {"branch": 1, "at": "q = (1/7, 1/3, 1/13)", "equivalent_wavevectors": 8, "frequency_cm-1": 67, "speed_km_per_s": 4.3, "lifetime_ps": 23, "percent_of_heat": 1.9}], "heat_capacity_weighted_anharmonic_linewidth_percent_of_frequency": 0.96, "cubic_forces_at_classical_thermal_displacements_percent_of_harmonic": 16, "four_phonon_percent_of_heat_carrying_phonons_scattering": 3, "tunnelling_percent_of_conductivity": 2}, "ground_state": {"method": "r²SCAN", "program": "dft", "energy_above_hull_meV_per_atom": 0, "magnetic_order": "none"}, "notes_on_the_results": {"notes": ["The conductivity would be 3% higher without four-phonon scattering, and 1% higher in the relaxation-time approximation.", "Our own correction for the longest sound waves, which phono3py's mesh samples poorly, gives 15% of the conductivity.", "Tunnelling isn't calculated again for the mean values without four-phonon scattering, with one isotope of each element and in grains, but is held at 0.40 W/(m K).", "By the fitted force constants, the lowest optical mode at Γ is 109 cm⁻¹, moving the atoms mostly along a, with 69% of its kinetic energy on W and 25% on Y; and the lowest mode of the waves that double the cell, at q = (0, 1/2, 0), is 69 cm⁻¹, moving the atoms mostly along c, with 63% of its kinetic energy on W, 26% on Y and 11% on B.", "A separate calculation of its harmonic spectrum, by frozen waves, found no imaginary mode at its own wavevectors."]}, "run_times": {"this_property": ["Drawing of randomly displaced supercells: 2 s on 4 vCPUs (Intel Xeon).", "r²SCAN single point, 62 runs: from 22 s (72 atoms, 24 k-points) to 97 s (120 atoms, 36 k-points) on 16 vCPUs (AMD EPYC), summing to 46 min.", "r²SCAN DFPT permittivity and Born charges with their ground state (24 atoms, 162 k-points, 750-point k-mesh for the density and further k-points of its own for the field's response): 95 s on 16 vCPUs (AMD EPYC).", "phono3py and FourPhonon, phonon Boltzmann transport with three-phonon scattering and randomly sampled four-phonon processes, after a fit of force constants to given forces (24 atoms, 273 three-phonon q-points): 4.3 min on 16 vCPUs (AMD EPYC).", "Together these used 14 vCPU-hours."]}}